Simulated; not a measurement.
{"series": "The hop of an interstitial Mn in crystals with a gap, at the charge +1", "what_changes": "the host", "about": "These values are gathered from the members' own records, and the series may have further members that aren't given here. A pair of members is compared in the methods that have both. The methods disagree on it if two put it in opposite orders, each by more than any stated margin, and it's otherwise too close to tell if one is within that margin. Signs are counted likewise. A percentage is null where the mean size is within the margin. Agreement between methods doesn't show that they're right.", "quantities": [{"quantity": "the migration volume, in Å³", "methods_and_checks": ["Plane-wave PAW DFT, from supercells' stresses, with each method on its own lattice. This kind missed its check against measurements. The main methods missed five measured migration volumes, all small, by 93% of their mean size on average. Only one was in a host with a gap, germanium, where r²SCAN has the right sign but over twice the size. No saddle's anisotropy was checked. A migration volume can depend on the supercell's size, mostly in oxides and Ge. In r²SCAN a larger supercell changed 13 of 77 migration volumes by over 10% and 0.5 Å³, with a median of 19% among those. Ten of them were among the 32 in oxides, and two among the five in Ge."], "members": [{"member": "3C-SiC", "note": "By the search, a change of spin on the way could lower the barrier.", "r²SCAN": 7.7, "HSE06": 7.9, "PBEsol": 7.4}, {"member": "SiGe ordered as zinc blende", "r²SCAN": 5.9, "HSE06": 5.7, "PBEsol": 6.6}, {"member": "diamond", "r²SCAN": 1.5, "HSE06": 1.5, "PBEsol": 1.3}, {"member": "silicon", "r²SCAN": 6.7, "HSE06": 5.8, "PBEsol": 7.5}, {"member": "zinc-blende BAs", "r²SCAN": 5.8, "HSE06": 5.2, "PBEsol": 5.9}, {"member": "zinc-blende GaAs", "r²SCAN": 2.3, "HSE06": 2.2, "PBEsol": 2.8}, {"member": "zinc-blende ZnSe", "note": "In its lowest form the added Mn has taken a site of Zn, and the atom between the sites is the Zn that it ousted.", "r²SCAN": 5.1, "HSE06": 4.6, "PBEsol": 5.7}, {"member": "zinc-blende ZnTe", "note": "In its lowest form the added Mn has taken a site of Zn, and the atom between the sites is the Zn that it ousted.", "r²SCAN": 5.2, "HSE06": 4.9, "PBEsol": 4.8}, {"member": "α-Al2O3", "note": "The atom that moves most is Al. By the search, a change of spin on the way could lower the barrier."}]}]}